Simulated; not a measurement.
{"formula": "As", "space_group": "R-3m", "property": "the elastic constants, and the bulk, shear and Young's moduli", "method": {"name": "small strains, starting from the crystal as relaxed in PBE", "program": "our DFT code", "run_in": "PBE", "as_run": ["Our DFT code strained the relaxed crystal, in PBE."], "by_quantity": ["bulk modulus: PBE, Hill's mean"], "in_general": "The cell is strained slightly along each independent direction, its atoms are relaxed, and the elastic constants are read from the stresses, in the ground state's own method and magnetic order. The moduli are Hill's means for a dense polycrystal at 0 K. They say how a perfect crystal gives at first, and nothing of when it yields or breaks. Our DFT code, VASP or ABINIT gives the forces and stresses, and our own scripts fit the constants to them. Outside our DFT code they also relax the atoms, and they correct VASP's stress for its cutoff."}, "notes": ["Our DFT code strained the relaxed crystal, in PBE."], "caution": "Some of these results are doubtful; see the notes after them.", "structure": {"cell": {"a": 3.807, "c": 10.869}, "sites": [["As", "6c", 0, 0, 0.226]], "relaxed_in": "PBE", "starting_structure": "a measured one from the Crystallography Open Database"}, "values": {"bulk_modulus_in_GPa": 39, "shear_modulus_in_GPa": 25, "Young's_modulus_in_GPa": 61}, "notes_on_the_results": {"notes": ["Elastic constants in GPa (atoms relaxed under strains of about 2%, x along a and y in the plane of a and b): C₁₁ = 121, C₁₂ = 41.6, C₁₃ = 27.2, C₃₃ = 26.2, C₄₄ = 30.1, C₁₄ = −18.0.", "A polycrystal, by Hill's mean: bulk modulus 38.6 GPa, shear modulus 24.9 GPa, Young's modulus 61.5 GPa, Poisson's ratio 0.23. The crystal is so anisotropic that the mean is only a rough guide, since Reuss's and Voigt's bounds put the bulk modulus between 26.2 and 51.1 GPa and the shear modulus between 18.4 and 31.4 GPa."]}, "run_times": {"this_calculation": ["Our DFT code, PBE relaxation in a fixed cell for the elastic constants, 4 runs (2 atoms, 22×22×22 k-mesh): from 18 s to 28 s (both of those: 4 steps) on 16 vCPUs (AMD EPYC), summing to 86 s."]}}